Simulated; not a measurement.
{"formula": "Li5CuSe3", "space_group": "C2/c", "property": "relaxed structure and formation energy", "method": {"name": "r²SCAN", "program": "dft", "known_error": "On compounds other than oxides and halides in our tests, it missed measured formation enthalpies by 0.06 eV per atom and volumes by 1.6% on average. Its competing phases and elements may have used any of our builds. Put on one zero, their energies agreed within 0.13 meV per atom in nine of ten, but about one magnetic run in fifty ended in another state."}, "notes": ["A learned potential took the relaxation's first steps, and DFT finished it. No distortion of lower symmetry was looked for, except any that an order of spins or orbitals brings, so the crystal may be unstable against one.", "The hull is built from a list of measured and predicted phases of these elements, in the same method. Most of those were relaxed by a learned potential and then loosely by DFT, which in a few left the potential's cell as it was.", "In our tests the cohesive energies of 22 transition metals missed by 0.4 eV per atom on average, and a compound carries its elements' errors in proportion.", "A label such as Li1 counts that element's sites, in the structure's order.", "The formation energy is relative to bcc Li, fcc Cu and trigonal Se.", "Our list of phases has no other structure of this formula, so none was compared.", "r²SCAN puts Cu's and Ag's filled d levels too high, so such a compound's gap is typically 0.6 to 1.1 eV too narrow, and can close."], "values": {"formation_energy_eV_per_atom": -1.194, "energy_above_hull_meV_per_atom": 24, "cohesive_energy_eV_per_atom": 3.35, "band_gap_eV": 2.1, "gap_is_direct": true, "least_direct_gap_eV": 2.1, "density_g_per_cm3": 3.57, "volume_Å3_per_atom": 17.3, "magnetic_order": "none", "dimensions_of_bonding": 3, "is_polar": false, "nearest_neighbours_Å": {"Cu–Se": 2.5, "Li–Se": 2.53}, "neighbours": {"Li1": "4 Se at 2.56 Å, 2 Cu at 2.92 and 3.01 Å and 4 Li (2 at 2.95 and 2 at 2.96 Å) [LiSe₄ tetrahedron]", "Li2": "4 Se at 2.53 to 2.60 Å and 1 Cu at 2.92 Å [LiSe₄ tetrahedron]", "Li3": "4 Se at 2.53 to 2.62 Å and 1 Cu at 2.92 Å [LiSe₄ tetrahedron]", "Cu": "4 Se (2 at 2.50 and 2 at 2.60 Å) and 6 Li (5 at 2.92 and 1 at 3.01 Å) [CuSe₄ tetrahedron]", "Se1": "6 Li (4 at 2.54 and 2 at 2.56 Å) and 2 Cu at 2.60 Å [SeLi₆Cu₂ cube]", "Se2": "1 Cu at 2.50 Å and 7 Li at 2.53 to 2.62 Å [SeCuLi₇ cube]"}, "lowest_mixture_of_other_formulas": [{"formula": "Li2Se", "space_group": "Fm-3m", "share_of_atoms": 0.833, "formation_energy_eV_per_atom": -1.429, "structure_is_from": "the Materials Project"}, {"formula": "Cu3Se2", "space_group": "P-42_1m", "share_of_atoms": 0.139, "formation_energy_eV_per_atom": -0.191, "structure_is_from": "the Materials Project"}, {"formula": "Cu", "share_of_atoms": 0.028}], "energy_above_that_mixture_meV_per_atom": 24}, "structure": {"cell": {"a": 13.234, "b": 5.924, "c": 8.375, "beta": 108.45}, "sites": [["Li", "4e", 0, 0.2478, 0.25], ["Li", "8f", 0.1642, 0.2501, 0.0791], ["Li", "8f", 0.1639, 0.2506, 0.585], ["Cu", "4e", 0, 0.74, 0.25], ["Se", "4a", 0, 0, 0], ["Se", "8f", 0.1649, 0.4975, 0.8325]], "relaxed_in": "r²SCAN", "before_relaxation": {"source": "a calculated one from the Alexandria database", "space_group": "C2/c", "cell": {"a": 13.318, "b": 5.967, "c": 8.426, "beta": 108.44}, "sites": [["Li", "4e", 0, 0.2472, 0.25], ["Li", "8f", 0.1642, 0.2497, 0.0786], ["Li", "8f", 0.1637, 0.2511, 0.5856], ["Cu", "4e", 0, 0.7373, 0.25], ["Se", "4a", 0, 0, 0], ["Se", "8f", 0.1654, 0.499, 0.8329]]}}, "notes_on_the_results": {"notes": ["Through its 4 Se, Li1 shares edges with 4 Li and 2 Cu, and corners with 14 Li (Li–Se–Li 109 to 180°) and 2 Cu. Through their 4 Se, Li2 and Li3 each share edges with 5 Li and 1 Cu, and corners with 13 Li (Li–Se–Li 108 to 180°) and 3 Cu. Through its 4 Se, Cu shares edges with 6 Li, and corners with 14 Li and 2 Cu (Cu–Se–Cu 180°).", "The relaxed crystal is itself among the listed phases, one from Alexandria.", "No moments survive from a start with parallel spins.", "The band gap is direct, at Γ."]}, "run_times": {"relaxation_and_ground_state": ["The learned potential PET-MAD, first guess at the structure, which DFT may not use (18 atoms): 12 s on 4 vCPUs (AMD EPYC).", "r²SCAN single point (18 atoms, 36 k-points, spin-polarised): 24 s on 4 vCPUs (Intel Xeon).", "r²SCAN single point (18 atoms, 147 k-points): 15 s on 16 vCPUs (Intel Xeon).", "r²SCAN relaxation (18 atoms, 36 k-points, 5 steps): 9 s on 16 vCPUs (Intel Xeon).", "r²SCAN single point with band energies (18 atoms, 36 k-points, bands at 86 k-points): 9 s on 16 vCPUs (Intel Xeon).", "r²SCAN single point with band energies (18 atoms, 36 k-points, bands at 15 k-points): 16 s on 4 vCPUs (Intel Xeon).", "Together these used 12 vCPU-minutes."]}}